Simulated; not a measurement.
{"formula": "GeSi7O16", "space_group": "P3_121", "property": "Seebeck coefficient against doping and temperature", "of": {"carriers": "electrons"}, "method": {"name": "Boltzmann equation at a constant relaxation time, on r²SCAN's bands with spin–orbit coupling", "program": "The DFT code and BoltzTraP2 26.3.1", "known_error": "In our only tests with gaps over 1 eV in r²SCAN, on three oxides and TiCoSb, whose gaps reach 2.2 eV, it fell short of all 14 measured coefficients, typically by a third. Our checks add no k-points between the lines that a note describes, so a value can occasionally be off by several times what they show, above all where many bands cross near an edge, as in a supercell."}, "notes": ["Each mass is that of one parabolic band with as many electrons and the same conductivity or Seebeck coefficient.", "The values without an axis are for grains of all orientations side by side.", "While one sign of carrier conducts, the coefficient depends on how the relaxation time changes with energy, and not on its length. The second set of values has scattering in proportion to the density of states, which in doped crystals missed measurements by more, nearly always falling short, and sometimes had the wrong sign.", "The highest power factor is sought among the dopings of 10¹⁷ to 10²¹ per cm³ that give the coefficient the carriers' own sign, and leave the Fermi level within 0.5 eV of the gap.", "Doping only moves the Fermi level in the static crystal's bands, which is crude at 10²¹ per cm³. Phonon drag and polarons are left out, and whether the crystal can be so doped or so heated isn't calculated.", "The remaining notes are on the crystal's structure and ground state.", "The gap in r²SCAN is typically 20 to 30% too narrow, by our tests."], "values": {"net_doping_per_cm3": [1e+18, 1e+19, 1e+20, 1e+21], "seebeck_coefficient_microvolt_per_K": {"300 K": [-420, -228, -76, null], "600 K": [-510, -314, -136, null], "900 K": [-562, -365, -178, null]}, "seebeck_coefficient_with_scattering_by_density_of_states_microvolt_per_K": {"300 K": [-375, -186, null, null], "600 K": [-460, -265, -94, null], "900 K": [-510, -313, -130, null]}, "seebeck_coefficient_by_axis_microvolt_per_K": {"a": {"300 K": [-420, -227, -75, null], "600 K": [-509, -313, -135, null], "900 K": [-560, -363, -175, null]}, "c": {"300 K": [null, null, null, null], "600 K": [-511, -315, -138, null], "900 K": [-566, -368, -182, null]}}, "conductivity_over_relaxation_time_1e18_per_ohm_m_s": {"300 K": [0.049, 0.49, 4.6, null], "600 K": [0.047, 0.47, 4.5, null], "900 K": [0.044, 0.44, 4.2, null]}, "conductivity_over_relaxation_time_by_axis_1e18_per_ohm_m_s": {"a": {"300 K": [0.048, 0.48, 4.6, null], "600 K": [0.046, 0.46, 4.4, null], "900 K": [0.044, 0.43, 4.1, null]}, "c": {"300 K": [null, null, 4.7, null], "600 K": [0.048, 0.48, 4.6, null], "900 K": [0.046, 0.46, 4.4, null]}}, "fermi_level_above_the_conduction_band_bottom_eV": {"300 K": [-0.06, 0.01, 0.13, null], "600 K": [-0.18, -0.05, 0.11, null], "900 K": [-0.32, -0.13, 0.08, null]}, "conductivity_mass_in_electron_masses": {"300 K": [0.58, 0.58, 0.61, null], "600 K": [0.6, 0.61, 0.63, null], "900 K": [0.64, 0.64, 0.67, null]}, "seebeck_mass_in_electron_masses": {"300 K": [0.56, 0.56, 0.57, null], "600 K": [0.57, 0.57, 0.57, null], "900 K": [0.57, 0.57, 0.57, null]}, "highest_power_factor_over_relaxation_time_1e10_W_per_m_K2_s": {"300 K": 3.1, "600 K": null, "900 K": 14}, "doping_at_that_power_factor_per_cm3": {"300 K": 4e+19, "600 K": null, "900 K": 1e+20}, "seebeck_coefficient_at_that_power_factor_microvolt_per_K": {"300 K": -134, "600 K": null, "900 K": -152}, "gap_of_these_bands_eV": 6.07}, "structure": {"cell": {"a": 9.863, "c": 10.869}, "sites": [["Ge", "3a", 0.2342, 0, "1/3"], ["Si", "3a", 0.7353, 0, "1/3"], ["Si", "3b", 0.236, 0, "5/6"], ["Si", "3b", 0.7286, 0, "5/6"], ["Si", "6c", 0.2319, 0.5015, 0.3364], ["Si", "6c", 0.2345, 0.501, 0.8372], ["O", "6c", 0.0569, 0.8515, 0.28], ["O", "6c", 0.0657, 0.3689, 0.7857], ["O", "6c", 0.0721, 0.3667, 0.2747], ["O", "6c", 0.0735, 0.8663, 0.7739], ["O", "6c", 0.1336, 0.7057, 0.6092], ["O", "6c", 0.1417, 0.7081, 0.1136], ["O", "6c", 0.2057, 0.6379, 0.3937], ["O", "6c", 0.2106, 0.6373, 0.8961]], "relaxed_in": "r²SCAN", "starting_structure": "an ordered model of a disordered alloy, made by putting other elements into a structure from the Materials Project or the Crystallography Open Database and relaxing it with the learned potential PET-OMat"}, "ground_state": {"method": "r²SCAN", "program": "dft", "energy_above_hull_meV_per_atom": 13, "magnetic_order": "none"}, "notes_on_the_results": {"notes": ["The bands have a gap of 6.07 eV, against a gap of 6.07 eV without spin–orbit coupling.", "Within 0.3 eV of their bottom, the conduction bands have minima at Γ (one valley).", "The sums count the calculated bands' states within 1.2 eV of the band edges, with BoltzTraP2's limit on the Fermi function's argument (fd._FD_XMAX) set to 60. For the second set, our script finds the mean squared velocity at each energy in bins of 0.005 meV, on up to eight randomly shifted k-meshes.", "BoltzTraP2 interpolated the bands from 100 k-points that symmetry leaves distinct, and misses further points near the edges by about 2 meV. The crystal's lattice planes lie up to 10.9 Å apart, so each k-point near a band edge was put on a line of 16 across the zone, at right angles to those planes. As a check, the sums were repeated with lines of half as many, and with a Fourier series that is smoother from one line to the next, each time with other random shifts. That changes the given tables of Seebeck coefficients and conductivities by 3% or less, with a coefficient's size taken as at least 86 μV/K and at most 500. Any that it changes by over 5%, or doesn't give, is null, as is an axis's coefficient wherever its conductivity is. So is any mass or power factor that rests on one, or itself changes by over 10%, or whose best doping isn't settled.", "A Seebeck coefficient is also null where the Fermi level would lie over 0.5 eV beyond the gap, which wasn't calculated."]}, "run_times": {"this_property": ["r²SCAN+SOC single point with band energies, 3 runs (72 atoms, 18 k-points): from 1.8 min (bands at 13 k-points) to 14 min (bands at 73 k-points) on 16 vCPUs, summing to 21 min.", "BoltzTraP2, band interpolation and Boltzmann transport, 3 runs (72 atoms, 86 bands): from 55 s (52 irreducible k-points) to 64 s (100 irreducible k-points) on 4 vCPUs (AMD EPYC), summing to 3.0 min.", "BoltzTraP2, band interpolation and search for valleys (72 atoms, 86 bands, 33 irreducible k-points): 2 s on 4 vCPUs (Intel Xeon).", "Together these used 5.9 vCPU-hours."]}}